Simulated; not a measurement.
{"formula": "Rb3FeF6", "space_group": "Fm-3m", "property": "electronic permittivity and Born charges", "method": {"name": "HSE06 perturbation theory, with the ions held, on the structure from r²SCAN+U (U = 2.5 eV on Fe), in its magnetic order and averaged over that order's domains", "program": "dft", "known_error": "In our tests of HSE06 on 15 magnetic insulators, beside four in which it gave no value or didn't finish, the electronic permittivity was typically 6% from the measured one, and no crystal's mean error was much over 10%, except in two compounds of Eu, whose values were 20 and 51% too high."}, "notes": ["The indices and the reflectance, at normal incidence, hold well below the gap and above the vibrations, and the polarisability is by Clausius and Mossotti's relation.", "Tensors have x along a and y in the plane of a and b, and a Born tensor is that of the atom at its site's listed position, with a row for each direction of the field. An element's sites are numbered in the structure's order.", "The remaining notes are on the crystal's structure and ground state.", "In our tests on five chlorides and bromides, the gap in r²SCAN with a U was up to 1.5 eV too narrow. We have tested no fluoride, whose gap may be several eV too narrow.", "r²SCAN+U can choose the wrong magnetic order, or give one to a crystal that really has none."], "caution": "Some of these results are doubtful; see the notes after them.", "structure": {"cell": {"a": 9.096}, "sites": [["Rb", "4a", 0, 0, 0], ["Rb", "8c", 0.25, 0.25, 0.25], ["Fe", "4b", 0.5, 0.5, 0.5], ["F", "24e", 0.2869, 0, 0]], "relaxed_in": "r²SCAN+U (U = 2.5 eV on Fe)", "starting_structure": "a calculated one from the Materials Cloud three-dimensional crystals database, as copied in the data set Massive Atomic Diversity"}, "values": {"electronic_permittivity": 2.07, "refractive_index": 1.44, "principal_refractive_indices": [1.439, 1.439, 1.439], "birefringence": 0.0, "reflectance_below_the_gap": 0.032, "electronic_polarisability_Å3_per_formula_unit": 11.8, "electronic_permittivity_tensor": [[2.07, 0, 0], [0, 2.07, 0], [0, 0, 2.07]], "born_charges_e": [{"site": "Rb1", "mean": 1.3}, {"site": "Rb2", "mean": 1.22}, {"site": "Fe", "mean": 3.19}, {"site": "F", "mean": -1.16, "tensor": [[-1.78, 0, 0], [0, -0.85, 0], [0, 0, -0.85]]}]}, "ground_state": {"method": "r²SCAN+U", "program": "dft", "energy_above_hull_meV_per_atom": 18, "magnetic_order": "antiferromagnetic", "kind_of_order_is_decided_in_this_method": false}, "notes_on_the_results": {"notes": ["The structure's stability wasn't tested in HSE06. In r²SCAN+U a vibration at Γ is imaginary, at 81i cm⁻¹.", "The remaining notes are on the crystal's structure and ground state.", "The crystal lies 18 meV per atom above another structure of this formula, one built by analogy with a form of Na₃FeF₆, in space group P2_1/c.", "The magnetic order is undecided, since the lowest states are too close to rank with confidence.", "The gap depends on the order: in r²SCAN+U and on the same k-points, another state, with a net moment of 5.0 μB per formula unit, has a gap that is 0.16 eV narrower."]}, "run_times": {"this_property": ["HSE06 single point (20 atoms, 16 k-points, spin-polarised): 26 s on 16 vCPUs (AMD EPYC).", "HSE06 DFPT permittivity and Born charges with their ground state (20 atoms, 16 k-points, further k-points of its own for the field's response, spin-polarised): 2.8 min on 32 vCPUs (AMD EPYC).", "Together these used 98 vCPU-minutes."]}}